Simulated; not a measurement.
{"formula": "Ca5Ge3", "space_group": "I4/mcm", "property": "surface energy and work function", "of": {"face": "(0 0 1)", "termination": "half a plane of Ge, with 2 Ca at 1.64 Å beneath it as cut"}, "method": {"name": "r²SCAN on a slab", "program": "dft", "known_error": "In our r²SCAN tests, work functions were 0.2 eV too low on average and up to 0.7 (37 faces of 16 crystals), and five elements' mean surface energies within 21% of measurement; compounds' are untested."}, "notes": ["The surface stress is rough: in our test on one face of a metal, it went from 0.8 to 1.9 N/m with the mesh and the thickness.", "The cut leaves half of one plane on each side, and a face that ends in a whole plane can have very different values.", "The cut breaks 16.9 Ca–Ge (3.27 to 3.70 Å) and 6.8 Ca–Ca (3.63 Å) bonds per nm², for the two new faces together.", "The slab is bare and stoichiometric. A learned potential (PET-OMat) chose its cut and starting positions, from which r²SCAN relaxed it. A reconstruction may have been missed, and no other thickness was tried."], "caution": "The crystal's structure or ground state is in some doubt; see the notes after the results.", "structure": {"cell": {"a": 7.694, "c": 14.803}, "sites": [["Ca", "4c", 0, 0, 0], ["Ca", "16l", 0.1794, 0.6794, 0.139], ["Ge", "4a", 0, 0, 0.25], ["Ge", "8h", 0.3825, 0.8825, 0]], "relaxed_in": "r²SCAN", "starting_structure": "a measured one from the Crystallography Open Database", "slab": {"atoms": 32, "thickness_A": 14.8, "surface_cell": {"a": 7.69, "b": 7.69, "gamma": 90.0}}}, "values": {"surface_energy_J_per_m2": 0.89, "work_function_eV": 3.92, "tensile_surface_stress_averaged_over_directions_N_per_m": -0.9, "outer_atoms_move_out_from_slab_middle_A": {"Ge": -0.58}}, "ground_state": {"method": "r²SCAN", "program": "dft", "energy_above_hull_meV_per_atom": 1, "magnetic_order": "none"}, "notes_on_the_results": {"notes": ["Another cut of this face gives 1.02 J/m², as the mean of its two sides.", "The remaining notes are on the crystal's structure and ground state.", "The ground state's bands, in r²SCAN, touch or overlap only slightly, and that functional can close a real gap."]}, "run_times": {"this_property": ["The learned potential PET-OMat, first guess at the structure, which DFT may not use (16 atoms): 9 s on 4 vCPUs (AMD EPYC).", "The learned potential PET-OMat, screening and relaxations of candidate slabs, 3 runs (at most 112 atoms): from 62 s (1 face) to 4.0 min (14 faces) on 16 vCPUs, summing to 6.2 min.", "r²SCAN relaxation in a fixed cell, 5 runs (cell with vacuum): from 28 s (32 atoms, 25 k-points, 4 steps) to 3.8 min (48 atoms, 16 k-points, 5 steps) on 16 vCPUs (AMD EPYC), summing to 11 min.", "r²SCAN relaxation in a fixed cell (32 atoms, 25 k-points, cell with vacuum, 5 steps): 2.8 min on 4 vCPUs (Intel Xeon Platinum 8259CL).", "r²SCAN single point, 5 runs: from 1.7 min (32 atoms, 64 k-points, cell with vacuum) to 17 min (48 atoms, 30 k-points, cell with vacuum) on 4 vCPUs, summing to 34 min.", "r²SCAN single point, 5 runs: from 36 s (32 atoms, 64 k-points, cell with vacuum) to 2.6 min (32 atoms, 240 k-points) on 16 vCPUs (AMD EPYC), summing to 7.7 min.", "Together these used 9.0 vCPU-hours.", "These runs were for 6 cuts of its faces together."]}}